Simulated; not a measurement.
{"formula": "Ca11GaSb9", "space_group": "Iba2", "property": "orbital make-up of the electronic states", "method": {"name": "r²SCAN+rVV10, with Löwdin's projections of the states", "program": "our DFT code", "known_error": "In our tests on 61 crystals, our DFT code and VASP agreed within 0.05 eV on a centre and 1 point on a share nine times in ten, but another choice of orbitals often changes a share by 10 to 60% of itself, and typically moves a centre by 0.1 eV, or by 0.3 for an early metal's d and 0.7 for a metal's p."}, "notes": ["Our DFT code projects the states on free atoms' orbitals, made orthogonal by Löwdin's method, and our own script averages over energy, so counts and shares are approximate.", "A shell's centre is the mean energy of the middle 80% of its filled states, over all its element's atoms, and its marks are the means around their 10% and 90% points. Its count includes its share of the bonds, so a formally empty shell has one too.", "Energies are from the valence-band top, and states are counted down to −17 eV. A shell may have gaps between its marks, so its centre is a mean and needn't be a level. Weight in a distant band can pull a mark far out, and the centre too.", "The shares of the highest filled and the lowest empty state are means over any states that are degenerate with them. Those within 0.3 eV can differ, since a flatter band nearby can outweigh that state.", "The rest of the states lies in shells that aren't named, such as most elements' outer s, or in no orbital, as between the atoms. Most metals' empty p shells aren't projected on, so their neighbours' counts and shares take in part of that weight.", "The empty d shell of Ca is projected on for the shares, and not for the counts.", "The d shell of Ca is wide enough to take in part of the neighbours' states, so its weight in the filled states can be too high.", "These states are calculated without spin–orbit coupling, which would split Sb 5p.", "The remaining notes are on the crystal's structure and ground state.", "Without spin–orbit coupling, a narrow gap in r²SCAN+rVV10 of a compound of Sb, Te, Hg or Tl can be too wide as well as too narrow.", "With spin–orbit coupling a gap in r²SCAN+rVV10 is usually too narrow, so it needn't be nearer the real one than the gap without."], "caution": "The crystal's structure or ground state is in some doubt; see the notes after the results.", "structure": {"cell": {"a": 11.781, "b": 12.422, "c": 16.697}, "sites": [["Ca", "4a", 0, 0, 0], ["Ca", "8c", 0.0719, 0.2764, 0.0204], ["Ca", "8c", 0.0911, 0.2729, 0.3386], ["Ca", "8c", 0.1587, 0.1725, 0.6801], ["Ca", "8c", 0.1831, 0.4417, 0.8079], ["Ca", "8c", 0.183, 0.4474, 0.5517], ["Ga", "4a", 0, 0, 0.2846], ["Sb", "4b", 0, 0.5, 0.4284], ["Sb", "8c", 0.0356, 0.3905, 0.1822], ["Sb", "8c", 0.1307, 0.114, 0.177], ["Sb", "8c", 0.1445, 0.1367, 0.8674], ["Sb", "8c", 0.1773, 0.1784, 0.4978]], "relaxed_in": "r²SCAN+rVV10", "starting_structure": "a calculated one from the Materials Project"}, "values": {"filled_shells": {"Ga 4s": {"electrons_per_atom": 1.2, "centre_eV": -6.83, "lower_mark_eV": -10.0, "upper_mark_eV": -3.7}, "Ga 4p": {"electrons_per_atom": 2.2, "centre_eV": null, "lower_mark_eV": null, "upper_mark_eV": -1.1}, "Sb 5s": {"electrons_per_atom": 1.7, "centre_eV": -8.73, "lower_mark_eV": -10.0, "upper_mark_eV": -6.1}, "Sb 5p": {"electrons_per_atom": 4.6, "centre_eV": -1.82, "lower_mark_eV": -3.5, "upper_mark_eV": -0.7}}, "shares_within_0.3_eV_of_the_valence_band_top_percent": {"Sb 5p": 73, "Ca 3d": 19, "Sb 5s": 2, "Ga 4p": 2, "the rest": 4}, "shares_within_0.3_eV_of_the_conduction_band_bottom_percent": {"Ca 3d": 47, "Sb 5p": 21, "Ga 4s": 12, "Ga 4p": 3, "Sb 5s": 2, "the rest": 15}, "shares_of_the_highest_filled_state_percent": {"Sb 5p": 83, "Ca 3d": 10, "Ga 4p": 3, "Sb 5s": 1, "the rest": 2}, "shares_of_the_lowest_empty_state_percent": {"Ca 3d": 46, "Sb 5p": 21, "Ga 4s": 11, "Sb 5s": 2, "Ga 4p": 1, "the rest": 19}}, "ground_state": {"method": "r²SCAN+rVV10", "program": "our DFT code", "energy_above_hull_meV_per_atom": 0, "magnetic_order": "none"}, "notes_on_the_results": {"notes": ["Part of Ga 4p lies far down, among the s bands, which pull its lower mark down to −9.0 eV, and can pull its centre too, which comes out at −4.05 eV, so neither is given as a value.", "The remaining notes are on the crystal's structure and ground state.", "The ground state's band edges weren't searched for again with spin–orbit coupling, so its gap with that may be too wide."]}, "run_times": {"this_property": ["Our DFT code, r²SCAN+rVV10 single point with density of states, 2 runs (42 atoms, 3×3×3 k-mesh, 6×6×6 k-mesh for the density of states): 10 to 14 min each on 16 vCPUs.", "Of these, the runs added for the analysis of the shells (methods run: r²SCAN+rVV10) used 2.7 vCPU-hours.", "Of these, the runs added for the analysis of the band edges (methods run: r²SCAN+rVV10) used 3.8 vCPU-hours.", "A calculation may also rest on runs that weren't added for it."]}}